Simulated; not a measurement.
{"formula": "Co4Zn9", "space_group": "I-43m", "property": "plasma frequency and Fermi velocity", "method": {"name": "r²SCAN", "program": "The DFT code and BoltzTraP2 26.3.1", "known_error": "In our tests on 28 metals, its plasma frequencies missed the measured ones by 13% in the median and were mostly too high, most of all in the magnets Fe and FeSn, at 1.7 and 2.6 times the measured."}, "notes": ["BoltzTraP2 interpolated the bands from 1059 irreducible k-points. The sums over the Fermi surface are at 300 K, without spin–orbit coupling. The plasma frequency is Drude's, unscreened. All electrons are taken to have one mean free path λ, which isn't calculated. Correlations that make electrons heavier are left out.", "These are the figures of the magnetic order that is given, and can change much with that order.", "The remaining notes are on the crystal's structure and ground state.", "r²SCAN puts the magnetic metals Cr, Fe and Co too low in energy beside many of their compounds, so one that has been made can seem unstable, most of all where that element is among its competing phases.", "r²SCAN can give a metal moments that are too large, or that the real one lacks, and can choose the wrong order."], "structure": {"cell": {"a": 8.78}, "sites": [["Co", "8c", 0.0958, 0.0958, 0.0958], ["Co", "8c", 0.3335, 0.3335, 0.3335], ["Zn", "12e", 0.3549, 0, 0], ["Zn", "24g", 0.2018, 0.2018, 0.5541]], "relaxed_in": "r²SCAN", "starting_structure": "a guess, made by putting other elements into another crystal's structure, and relaxing or resizing it with learned potentials"}, "values": {"plasma_frequency_eV": 4.18, "rms_fermi_velocity_1e5_m_per_s": 4.65, "resistivity_times_mean_free_path_1e-16_ohm_m2": 20.5, "spin_polarisation_of_current_percent": 95}, "ground_state": {"method": "r²SCAN", "program": "dft", "energy_above_hull_meV_per_atom": 21, "magnetic_order": "ferromagnetic"}, "notes_on_the_results": {"notes": ["The mean plasma frequency is 4.14 eV for the majority spin and 0.63 eV for the minority spin, which add in squares. In these sums the two spins have 0.13 and 0.27 states per eV and atom, with root-mean-square velocities of 7.97 and 0.86 × 10⁵ m/s. With one relaxation time, the current's spin polarisation is 95%, in favour of the majority spin."]}, "run_times": {"this_property": ["r²SCAN single point with band energies, 14 runs (26 atoms, 256 k-points, spin-polarised): from 30 s (bands at 35 k-points) to 7.5 min (bands at 353 k-points) on 16 vCPUs, summing to 53 min.", "BoltzTraP2, band interpolation and Boltzmann transport, 6 runs (26 atoms, 21 bands): from 19 s (16 irreducible k-points) to 53 s (1,059 irreducible k-points) on 4 vCPUs (Intel Xeon), summing to 3.8 min.", "Together these used 14 vCPU-hours."]}}